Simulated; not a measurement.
{"formula": "Na4LiFeF8", "space_group": "Cmmm", "property": "effective masses", "method": {"name": "r²SCAN+U without spin–orbit coupling or phonons, as the bare bands' conductivity masses, averaged over each edge's carriers at 300 K", "program": "The DFT code and BoltzTraP2 26.3.1"}, "notes": ["A carrier's mass is the harmonic mean over directions.", "The distance to the next band is the least at one k-point, among the states within 0.1 eV of the edge.", "A density-of-states mass is that of one band with both spins which would hold as many carriers.", "The moments are held in their order, which a real crystal may have lost at 300 K. Another order, even of nearly the same energy, can halve or double a heavy mass.", "Values are capped at 50 mₑ. A heavier mass is only rough, and the interpolation's noise can make it far too light.", "These masses can depend strongly on the U, and with the same U two codes differed by a quarter in one of our tests. Real carriers in such a crystal may hop as small polarons, which are left out.", "The remaining notes are on the crystal's structure and ground state.", "In our tests on five chlorides and bromides, the gap in r²SCAN with a U was up to 1.5 eV too narrow. We have tested no fluoride, whose gap may be several eV too narrow.", "r²SCAN+U can choose the wrong magnetic order, or give one to a crystal that really has none."], "caution": "Some of these results are doubtful; see the notes after them.", "values": {"electron_mass_mₑ": "over 50", "electron_masses_by_direction_mₑ": {"along b": "over 50", "along a": "over 50", "along c": "over 50"}, "electron_density_of_states_mass_mₑ": 36, "effective_density_of_conduction_states_at_300_K_per_cm3": 5.4e+21, "conduction_bottom_at": "Γ", "distance_to_the_next_conduction_band_of_its_spin_eV": 0.01, "distance_to_the_conduction_bottom_of_the_other_spin_eV": 2.79, "hole_mass_mₑ": 12, "hole_masses_by_direction_mₑ": {"along c": 5.4, "along a": 18, "along b": "over 50"}, "hole_density_of_states_mass_mₑ": 9.4, "effective_density_of_valence_states_at_300_K_per_cm3": 7.2e+20, "valence_top_at": "Γ", "distance_to_the_next_valence_band_of_its_spin_eV": 0.21, "distance_to_the_valence_top_of_the_other_spin_eV": 0.7}, "structure": {"cell": {"a": 6.54, "b": 9.032, "c": 6.344}, "sites": [["Na", "8m", 0.25, 0.25, 0.2373], ["Li", "2a", 0, 0, 0], ["Fe", "2d", 0, 0, 0.5], ["F", "4i", 0, 0.2117, 0], ["F", "4j", 0, 0.2172, 0.5], ["F", "8o", 0.2015, 0, 0.2764]], "relaxed_in": "r²SCAN+U (U = 2.5 eV on Fe)", "starting_structure": "a calculated one, made by putting other elements into a structure from the Materials Project or the Crystallography Open Database and relaxing it with the learned potential PET-OMat"}, "ground_state": {"method": "r²SCAN+U", "program": "dft", "energy_above_hull_meV_per_atom": 43, "magnetic_order": "ferromagnetic", "kind_of_order_is_decided_in_this_method": false}, "notes_on_the_results": {"notes": ["Electrons, whose edge lies at Γ: 450 mₑ along b, 670 along a and 2600 along c, with a harmonic mean of 730. Their density-of-states mass, that of one band with both spins which would hold as many carriers as all their valleys do, is 35.9 mₑ. At the edge's own wavevector, the next band of its spin lies 0.07 eV higher. Among the states within 0.1 eV of the edge, that vertical distance falls to about 0.01 eV. The other spin's edge lies about 2.79 eV higher.", "Holes, whose edge lies at Γ: 5.40 mₑ along c, 17.7 along a and 2100 along b, with a harmonic mean of 12.4. Their density-of-states mass, that of one band with both spins which would hold as many carriers as all their valleys do, is 9.40 mₑ. At the edge's own wavevector, the next band of its spin lies 0.35 eV lower. Among the states within 0.1 eV of the edge, that vertical distance falls to about 0.21 eV. The other spin's edge lies about 0.70 eV lower.", "The remaining notes are on the crystal's structure and ground state.", "The magnetic order is undecided, since the lowest states are too close to rank with confidence.", "The gap depends on the order: in r²SCAN+U and on the same k-points, another state, with opposed spins and no net moment, has a gap that is 0.07 eV wider."], "on_the_method": {"known_error": "We have no test on magnets or on bands as narrow as its electrons' and holes', whose masses depend strongly on the functional and the U, and whose real carriers often hop as small polarons."}}, "run_times": {"this_property": ["r²SCAN+U single point with band energies, 5 runs (14 atoms, 256 k-points, spin-polarised): from 11 s (bands at 1 k-point) to 34 s (bands at 320 k-points) on 16 vCPUs (Intel Xeon), summing to 1.9 min.", "BoltzTraP2, band interpolation and Boltzmann transport (14 atoms, 5 bands, 203 irreducible k-points): 4 s on 4 vCPUs (Intel Xeon).", "Together these used 31 vCPU-minutes."]}}